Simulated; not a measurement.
{"material": "amorphous Si₆₈Li₂₁Y₁₁ oxide", "nominal_atomic_percent": {"Li": 7.98, "O": 61.98, "Si": 25.86, "Y": 4.18}, "how_its_cells_were_made": "The learned potential PET-MAD-S 1.6 cooled 6 melts of about 99 atoms (starting temperature 4300 to 4500 K) at 120 K/ps, with its pressure corrected to DFT's, to 45% of their starting temperature, and then to 300 K in a few ps. VASP, in r²SCAN+rVV10 without spin, then relaxed each glass's atoms and volume at 0 K. Springs kept the hot anions from pairing. So fast a quench leaves more disorder than a real glass has, and the composition may really crystallise or unmix.", "cells": 6, "density": {"method": "The volume that VASP's r²SCAN+rVV10 gave after the learned potential's quench.", "known_error": "It was 4% from the measured density (root mean square) in 45 oxide glasses and dense films.", "g_per_cm3": 2.71}, "thermal_conductivity": {"method": "Calculated by the harmonic theory of Allen and Feldman, in r²SCAN+rVV10 without spin, by our plane-wave PAW DFT code. That relaxed each cell's atoms again at its volume, to 0.003 eV/Å, and found its force constants by perturbation theory, at 500 eV and Γ. They were interpolated to 4×4×4 wavevectors, with the long-ranged forces of the Born charges. A mode's diffusivity sums its couplings to the others by the heat flux, and we gave that sum's delta function a Gaussian's standard deviation of 1.4 to 1.5 meV, which is four spacings of the lower half of the modes. The modes have Bose–Einstein statistics, and the structure is frozen at every temperature. Anharmonicity, the long free paths of sound waves, any electrons' heat and a film's interfaces are left out.", "known_error": "It usually reads low, and it failed its check on films. For about 55 bulk oxide glasses at room temperature, it gave a median 0.8 of the measured value, and 0.65 to 1.1 for eight in ten. About a quarter of those were measured as diffusivities, which we multiplied by our own heat capacities. For 19 oxide and nitride films the median was 0.8 too, but that range was 0.5 to 1.6, and it predicted the changes between one laboratory's films no better than assuming none. In–Zn and In–Ga–Zn oxides read 0.45 to 0.75, and no oxide of Hf or Zr could be checked. Other temperatures are nearly unchecked, and the cold values can be much lower still, as Si₃N₄'s was at 100 K.", "numerical_tests": "In tests on three to fourteen oxide cells each, other k-points, a higher cutoff or HSE06 moved the value at 300 K by under 2%. Twice the atoms moved Al₂O₃'s by 2%, and SiO₂'s by −1 ± 8%. VASP's force constants, with our own sum, agreed within 3% in two cells.", "at_300_k_w_per_m_k": 0.865, "its_standard_error_over_the_cells": 0.02, "by_cell_at_300_k_w_per_m_k": {"1": 0.843, "2": 0.896, "3": 0.801, "4": 0.913, "5": 0.94, "6": 0.795}, "thermal_diffusivity_at_300_k_mm2_per_s": 0.435, "by_temperature_w_per_m_k": {"100 K": 0.435, "150 K": 0.601, "200 K": 0.717, "250 K": 0.801, "300 K": 0.865, "400 K": 0.952, "500 K": 1.01, "600 K": 1.04}}, "minimum_thermal_conductivity": {"method": "Cahill and Pohl's formula, for comparison, with the speeds of sound from Voigt's averages of VASP's r²SCAN+rVV10 elastic constants. For those a learned potential proposed how the ions follow a strain.", "known_error": "For about 75 oxides and nitrides, the value at 300 K was a median 1.0 times the measured one, and 0.7 to 1.6 for eight in ten. Such cells' Young's moduli average about a fifth under the measured ones, so the speeds are probably a tenth low.", "longitudinal_and_transverse_speeds_km_per_s": [5.48, 3.27], "at_300_k_w_per_m_k": 1.0, "at_high_temperature_w_per_m_k": 1.2}, "thermodynamics": {"method": "Our harmonic sums over the same r²SCAN+rVV10 modes of our DFT code, at constant volume.", "known_error": "They weren't checked against measurements. They leave out anharmonicity, expansion, the glass transition and the configurational entropy.", "heat_capacity_j_per_g_k": {"100 K": 0.27, "150 K": 0.422, "200 K": 0.547, "250 K": 0.649, "300 K": 0.732, "400 K": 0.856, "500 K": 0.938, "600 K": 0.993}, "vibrational_entropy_at_300_k_j_per_k_and_mole_of_atoms": 15.3, "zero_point_energy_mev_per_atom": 95.6}, "vibrations": {"method": "Our sums over the same harmonic r²SCAN+rVV10 modes and Allen–Feldman diffusivities of our DFT code, with the cells pooled. A participation ratio is 1 where all atoms share a mode's energy equally.", "known_error": "They weren't checked against measurements. In four cells of various glasses, VASP's wavenumbers agreed within about 5 cm⁻¹ (root mean square). So small a cell describes the lowest band poorly, and overstates a localised mode's participation ratio.", "columns": ["per cent of the modes", "their mean diffusivity in mm²/s", "per cent of the conductivity at 300 K", "their mean participation ratio at Γ", "per cent of the infrared intensity at Γ, by the Born charges of every cell"], "by_wavenumber_per_cm": {"0 to 100": [6.2, 0.835, 18.5, 0.38, 0.3], "100 to 200": [13.4, 0.618, 28.8, 0.42, 1.7], "200 to 300": [13.2, 0.432, 18.6, 0.44, 3.2], "300 to 400": [13.1, 0.35, 13.3, 0.44, 5.9], "400 to 500": [12.9, 0.321, 10.5, 0.45, 12.3], "500 to 600": [7.3, 0.246, 3.9, 0.34, 5.4], "600 to 700": [4.9, 0.236, 2.0, 0.29, 3.3], "700 to 800": [5.8, 0.221, 1.8, 0.25, 4.5], "800 to 900": [3.2, 0.096, 0.4, 0.15, 4.3], "900 to 1000": [5.7, 0.124, 0.6, 0.12, 21.9], "1000 to 1100": [8.3, 0.217, 1.1, 0.21, 25.7], "1100 to 1200": [5.1, 0.278, 0.7, 0.16, 9.0], "1200 to 1300": [0.8, 0.221, 0.1, 0.06, 2.3]}}, "dielectric_response": {"method": "Perturbation theory in r²SCAN+rVV10 by our DFT code, on a shifted 2×2×2 mesh, with the ions' part from the harmonic modes at Γ. One soft mode can dominate that part in a cell, so these are medians over every cell.", "known_error": "These weren't themselves checked against measurements. In 356 oxide cells both constants were a median 2% above those of a method in VASP, whose static constant erred by about 25% against measured oxides. That one was 1.6 to 1.8 times too high for five of nine films with much La or Zr, and only 0.4 to 0.6 of the four highest measured constants, those of Nb₂O₅, SrTa₂O₆, LaLuO₃ and a bismuth borate.", "electronic_dielectric_constant": 2.46, "static_dielectric_constant": 6.22, "mean_born_charges_e": {"Li": 1.06, "O": -1.7, "Si": 3.19, "Y": 3.53}}, "run_times": ["r²SCAN+rVV10 relaxation, perturbation theory with a field and Allen–Feldman sums in our DFT code, 6 runs (97 to 100 atoms): 338 to 471 s each on 16 vCPUs (AMD EPYC)."]}